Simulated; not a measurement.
{"formula": "RaPb3Br8", "space_group": "Pm-3m", "property": "band gap", "method": {"name": "HSE06, without phonons or spin–orbit coupling, but for the values that name the coupling", "program": "dft", "known_error": "In our tests on ten halides of Tl or Pb, HSE06 without spin–orbit coupling missed the measured gap by 0.3 eV on average, either way."}, "notes": ["The change that spin–orbit coupling makes to the gap is from HSE06 made self-consistent with it.", "In our tests on five halides of Tl or Pb, HSE06's gap with the coupling was 0.4 to 1.0 eV narrower than the measured one.", "The remaining notes are on the crystal's structure and ground state.", "Nearly all the compounds of Ra from which the hull is built are copies of like elements' compounds, so a missing competing phase is likelier than usual."], "caution": "The crystal's structure or ground state is in some doubt; see the notes after the results.", "values": {"band_gap_eV": 3.57, "gap_type": "indirect", "valence_top_at": "Γ", "conduction_bottom_at": "X", "least_direct_gap_eV": 3.66, "least_direct_gap_at": "X", "band_gap_with_spin_orbit_eV": 3.06, "gap_type_with_spin_orbit": "direct, or nearly so", "least_direct_gap_with_spin_orbit_eV": 3.06}, "structure": {"cell": {"a": 7.449}, "sites": [["Ra", "1a", 0, 0, 0], ["Pb", "3c", 0, 0.5, 0.5], ["Br", "8g", 0.2579, 0.2579, 0.2579]], "relaxed_in": "r²SCAN+rVV10", "starting_structure": "a guess, made by putting other elements into another crystal's structure, with its cell estimated from like compounds, by learned potentials and a fit to DFT's volumes"}, "ground_state": {"method": "r²SCAN+rVV10", "program": "dft", "energy_above_hull_meV_per_atom": 55, "band_gap_eV": 3.01, "band_gap_with_spin_orbit_eV": 2.52, "magnetic_order": "none"}, "notes_on_the_results": {"notes": ["The remaining notes are on the crystal's structure and ground state.", "The crystal's relaxation began in space group R-3m with 12 atoms in the primitive cell, and ended within 0.03 Å of the higher symmetry of space group Pm-3m.", "The crystal's strongest bonds, judged by their lengths, formed layers before its relaxation, and now form a three-dimensional network."]}, "run_times": {"this_property": ["HSE06 single point with band energies, 2 runs (12 atoms, 3×3×3 k-mesh): 19 s (bands at 1 k-point) and 22 s (bands at 3 k-points) on 32 vCPUs (Intel Xeon).", "HSE06+SOC single point with band energies (12 atoms, 3×3×3 k-mesh, bands at 1 k-point): 15 min on 16 vCPUs (Intel Xeon).", "Together these used 4.3 vCPU-hours."]}}